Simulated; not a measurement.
{"formula": "EuTiF6", "space_group": "Fm-3m", "property": "Mössbauer parameters", "of": {"nucleus": "151Eu"}, "method": {"name": "r²SCAN", "program": "dft", "known_error": "In our tests its isomer shifts missed 26 measured ones by 1.3 mm/s on average, of a range of 14."}, "notes": ["The parameters are for atoms at rest. Velocities are for the γ ray of 21.54 keV.", "The isomer shift is against EuF₃, from the density at the nucleus by a straight line that is fitted to the measured shifts of 26 sites. It spreads the shifts of Eu(II) about half as widely again as they are measured. For Eu(III) it has held only in oxides and a fluoride. Beside Cl and Br, r²SCAN left that ion partly divalent, and its shift 4 mm/s too low.", "The remaining notes are on the crystal's structure and ground state.", "r²SCAN can make the volume of a compound of divalent Eu 5% too small.", "r²SCAN puts europium's filled 4f states too high, so the real gap may be much wider than r²SCAN's.", "r²SCAN can choose the wrong magnetic order, or give one to a crystal that really has none."], "values": {"sites": {"Eu": {"isomer_shift_mm_per_s": -10.9, "quadrupole_coupling_mm_per_s": 0}}}, "structure": {"cell": {"a": 8.5}, "sites": [["Eu", "4a", 0, 0, 0], ["Ti", "4b", 0.5, 0.5, 0.5], ["F", "24e", 0.2772, 0, 0]], "relaxed_in": "r²SCAN", "starting_structure": "a calculated one, made by putting other elements into a structure from the Materials Project or the Crystallography Open Database and relaxing it with the learned potential PET-OMat"}, "ground_state": {"method": "r²SCAN", "program": "dft", "energy_above_hull_meV_per_atom": 6, "magnetic_order": "ferromagnetic"}, "notes_on_the_results": {"notes": ["No hyperfine field is given, since in our tests at Eu and Gd its contact part was 3 to 8 times the whole measured field."]}, "run_times": {"this_property": ["r²SCAN single point with electric field gradients (8 atoms, 8×8×8 k-mesh, spin-polarised): 43 s on 4 vCPUs (Intel Xeon)."]}}